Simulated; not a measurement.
{"film": "NiSi2", "face": "NiSi₂(111)", "precursor": "Ni(iPr-dad)2", "co_reactants": ["SiH4"], "abbreviations": {"iPr-dad": "1,4-diisopropyl-1,4-diazabutadiene, C8H16N2"}, "about": "A calculated cycle of thermal atomic layer deposition (ALD), in growth on one face of the film itself, so it says nothing of nucleation on another material. Its values are calculated, and use a measurement only where they say so. The precursor and the process may never have been tried, and volatility wasn't calculated. * marks an adsorbed species, (g) a gas and (s) a solid. Formulas show which atoms are joined, and no multiple bonds.", "caveat": "In rev-vdW-DF2's tests of this slab with Cl, CO and an adatom, a finer k-mesh than the energies' moved an energy of adsorption by up to 0.02 eV (2.5%), a wider cell (where the site was the same) by 0.009 eV (1.1%), and more held layers by 0.01 eV (1.2%), where the percentages are of those energies' mean size.", "series": ["Thermal ALD on NiSi₂(111) with SiH4, in which the metal's precursor changes", "Thermal ALD on NiSi₂(111) from Ni(iPr-dad)2, in which the co-reactant changes", "Thermal ALD from Ni(iPr-dad)2 and SiH4, in which the film or its face changes"], "conditions": "Ni(iPr-dad)2 at 10 Pa for 2 s, then SiH4 at 100 Pa for 10 s, each followed by 5 s in vacuum.", "method": {"slab": "The slab was cut from the crystal at rev-vdW-DF2's lattice (a = 5.437 Å), and is 10.9 Å thick, with its lowest 50% of atoms held and Si outermost. In rev-vdW-DF2 it had the lowest surface energy of 18 endings of 9 low-index faces that aren't polar, each in its smallest cell, at chemical potentials midway between those of the film's equilibria with its two neighbouring solids.", "dft": "Plane-wave PAW DFT in our DFT code. Each adsorbed fragment and each step was calculated alone on a slab about 11 to 14 Å wide. Learned potentials proposed poses and paths, and rev-vdW-DF2 gave the structures and the adsorbates' harmonic vibrations. r²SCAN+rVV10, optB88-vdW and RPBE are single points on those. optB88-vdW is close kin to rev-vdW-DF2, so their agreement shows little. RPBE has no dispersion, and can leave a molecule unbound on those structures, which acts as a false barrier to its landing, so its kinetics means little for bulky precursors.", "network": "The steps were listed by rule: the loss of each ligand, the scissions of small fragments, chosen transfers of H and of ligands, and the ways to volatile products. A step outside that list may be faster. A metal complex or silane that any of our cycles doses is taken only in the pose in which it lands, even where a step makes it on the face. Some have a form that is lower by 0.2 to about 2 eV, so such a step can be far too slow. A larger ligand breaks down only by the one or two routes that a rough search with the learned potential PET-MAD found easiest, and takes H in one order. That choice matters: for one Ru precursor, adding other cycles' carbon fragments cut the growth 7 to 600 times, and the precursor's own deposition thousands of times.", "rates": "Harmonic transition-state theory, on the adsorbates' own modes less a saddle's lowest, with those under 50 cm⁻¹ raised to that, and ideal gases with their full entropy. There's no tunnelling, and equivalent paths count once. Diffusion and a molecule's landing in its adsorbed state are assumed to have no barrier. An atom joins or leaves a solid, with no barrier, as a bare adatom. On a flat face a lone one usually lies well above the solid, so the last ligand may leave more easily at a real step or island. A metal atom can also do so with one of the face's O, as at a kink, and in a further run with one halogen. Either can give etching, which may or may not be real. Where DFT's layers of a compound film's own elements, or of Al or Zn, gather into islands, atoms also pass straight between those and the solids, which can speed etching as well as growth, though a step's values are a lone adatom's. Other atoms first have to leave theirs.", "simulation": "Our own mean-field rate equations, with 15 sites a nm² and nothing fitted to measurements, ran from the clean face for up to 100 cycles. Residues can go on building up for thousands, so even a growth that isn't marked as still changing may later fall, or stop. By-products never return, one with a metal, Si or B but no C or H leaves no faster than its vapour pressure in that functional allows (where it isn't also a reactant, and the calculated solids and 100 Pa of O2 can make it up; RPBE's is often many powers of ten above the others', and can give false etching), and the face keeps its structure. In a cycle, residues stay on top and block the face, and a solid that their chemical potentials favour is only noted. The precursor was also run by itself, on the steps that all its cycles on this face share, and once more with its metal's carbides, nitrides, oxides and phosphides free to grow and one atomic layer of the film within reach. Any carbon of its own can also become graphite, with no barrier, in a third such run, and in no other. In those three its own O, and its N except on a nitride, are crowded as its other fragments are. No other solid has a surface of its own, so the model can miss the growth of an oxide that ends a real window. The cycles ended sooner only where they repeated exactly, or were very slow to integrate. Any others are marked as still changing if their deposit varied by over 5% plus 0.005 atoms a nm² in the last 30, unless they swing. A swing's mean can depend on the time steps. The metal and each calculated compound of the film's two elements can grow, with no barrier to nucleation or to mixing, though a bare metal atom reaches a compound only through its pure solid, and one atomic layer of the earlier film can react in each cycle, or in the whole of a reactant's run by itself. Many windows rest on that depth. Si or B that nothing takes up stays adsorbed, so its dose limits itself by assumption. Bare foreign adatoms that are under 1e-20 a site name no solid, unless the face also holds islands of them, or bare carbon chains.", "crowding": "A fragment's binding weakens as in DFT's layers of it, or of one with the same two or more atoms other than H, and steeply beyond the densest, which a small cell can make too sharp for a large ligand. Any other, and NH3, is raised by the layer's spreading pressure times its van der Waals footprint, and if it's volatile by at most its binding. Any attraction in DFT's layers is left out, unless single atoms gather into islands. A gas with a calculated vapour pressure counts as volatile above 1e-4 Pa, a sharp switch that can itself start or stop the growth. Only this cycle's own layers lend their curves, so another cycle on this face may crowd the same fragment differently. A molecule that may lie on top of the layer takes almost no room, so one that evaporates slowly can pile up past a layer. A metal complex's saddle is raised as its reactants are, and any other by the mean of its two sides. There are no hydrogen bonds between unlike species, so NH3 and H2O are hindered too much. In 5678 of our rev-vdW-DF2 calculations of a fragment or a saddle in a layer of another, made after this rule was chosen, the mean rise was 0.52 eV, and 0.80 eV by this rule, whose mean error was 0.50 eV (77% of the rises' mean size). 40% of those layers were of O, CO, Cl or F, and 75% on pure metals. A full layer can jam, since a step's products need their whole size in it, which can give a false lack of growth. Growth can be very sensitive to those sizes: making one residue 7% smaller cut one cycle's a hundredfold, and giving fragments that differ only in H their own sizes, in place of one, moved some onsets by over 200 K, in several functionals alike. The model also assumes that H crowds only H, that bare metal atoms crowd only each other, that a co-reactant's own O, N, halogen, Si, B, Al or Zn species crowd only each other (but for O beside a halide or oxide precursor), and that all the rest crowd each other. In DFT's layers those groups do crowd each other. The assumption stands in for a real layer's defects and for reactions on top of it, so the groups' amounts can add up to more than a real face holds. One further run has a single group. Where a layer was calculated in two cells, and its lone fragment binds more strongly in the wider one than in the narrower, that gain is left out, as is any smaller repulsion."}, "checks_against_measurements": ["This model missed our pass mark against published processes (70% of each outcome right, and temperatures within 50 K, better than guessing their median and 75% in order). So did an earlier version, whose cases guided its changes. It ran at its own doses, on flat faces, and is fitted to no case, but wasn't built blind to any. Growth counted, self-limited or not, at any temperature that the paper tried, unless one foreign solid stayed favoured. The figures are rev-vdW-DF2's. Its new cases are too few for a pass. Of 6 processes that grew the metal, it grew it in 3, but all of those are just old cases with one more dose. In 6 that grew an oxide or a nitride, it grew no metal, but nothing else either. For 7 precursors, its temperatures of decomposition were a mean 219 K from the published ones (42% of the absolute temperature; +162 K with its sign), or 120 K (23%; +40 K) if their carbon can become graphite, against 85 K for guessing their median. Many of the published ones are only upper bounds, and one is disputed. On the old cases, which are no test of the changes, it grew the metal in 19 of the 24 that did (RPBE in 4, and rev-vdW-DF2 in 2 if every adsorbate crowds every other), and wrongly in 3 of the 11 that didn't. It was off by 78 K (16%; +58 K) in 18 lowest reported temperatures of growth, against 47 K for guessing, and by 267 K (50%; +255 K) in 8 of decomposition, or 126 K (24%; +37 K) with graphite, against 86 K. Temperatures outside 50 to 650 °C count as those ends, and without graphite 9 of the 15 precursors didn't decompose below 650 °C. Most of the processes that grew the metal burn the ligands of Ru, Rh or Ir, and none confirms the model's growth from a chloride, or of a silicide or an aluminide.", "Against the tabulated enthalpies of 26 whole reactions of 12 precursors (halides, carbonyls and RuO₄), for each molecule of precursor, the mean absolute error was 1.57 eV (47% of the mean size) in rev-vdW-DF2, 1.59 (47%) in r²SCAN+rVV10, 1.94 (57%) in optB88-vdW and 1.76 (52%) in RPBE. Every one was too far uphill in every method, so the methods' spread doesn't show this error. VASP repeated three of them in all but RPBE, and was a further 0.05 to 0.36 eV uphill (2% to 13% of the error). In rev-vdW-DF2, 93 differences between them of over 0.3 eV (5.1 on average) were 15% off, and 95% had the right sign. So rev-vdW-DF2 missed our pass mark (0.5 eV and 15%). For 3 that burn two precursors' ligands, the mean absolute error was 5.53 eV (8.9% of the mean size) in rev-vdW-DF2, 4.46 (7.1%) in r²SCAN+rVV10, 5.67 (9.1%) in optB88-vdW and 4.88 (7.8%) in RPBE. So rev-vdW-DF2 missed our pass mark (the same).", "Against 15 barriers of small molecules on Ru, Rh, Ir and NiAl, derived from measurements (three are those of functionals that match molecular beams, one of them RPBE), the mean absolute error was 0.41 eV (46% of the mean size) in rev-vdW-DF2, 0.50 (55%) in r²SCAN+rVV10, 0.35 (39%) in optB88-vdW and 0.16 (18%) in RPBE. On average rev-vdW-DF2 put the 7 from the gas 0.56 eV (77%) too low, the 5 splittings on the surface 0.29 eV (31%) too low and the 3 recombinations 0.28 eV (22%) too high. In rev-vdW-DF2, 29 differences between them of over 0.2 eV (0.87 on average) were 58% off, and 86% had the right sign. So rev-vdW-DF2 missed our pass mark (0.2 eV and 25%, with differences under 50% off and 85% right in sign). RPBE met it. Trends between faces are barely tested. No measured case had a halogen, a precursor or a large ligand, or was on Mo or a silicide.", "Against 9 binding energies of H, O and small molecules on Ru, Rh and Ir, derived from measurements, the mean absolute error was 0.33 eV (29% of the mean size) in rev-vdW-DF2, 0.49 (43%) in r²SCAN+rVV10, 0.33 (29%) in optB88-vdW and 0.29 (25%) in RPBE. In rev-vdW-DF2, all of them were too strong. RPBE's error is mostly that of NH₃ and two alkanes, which it binds too weakly or not at all. In rev-vdW-DF2, 7 differences between them of over 0.2 eV (0.61 on average) were 25% off, and 100% had the right sign. So rev-vdW-DF2 missed our pass mark (0.2 eV and 25%, with differences under 50% off and 85% right in sign). Trends between faces are barely tested. No measured case had a halogen, a precursor or a large ligand, or was on Mo or a compound."], "this_network": {"fragments": 77, "steps": {"with a saddle": 102, "with no saddle on their lowest proposed path": 2, "with an estimated top": 2}, "layers": 16}, "how_steps_are_given": "Each functional's list is the reaction energy and the barrier (electronic, in eV), and log10 of the rate constant per second at 200, 300 and 400 °C. All are for the bare face, and count from reactants that lie apart, so crowding changes them. A rate is the constant times each reactant's coverage, and a landing's is for one site at its dose's pressure. The bonds and the prefactor are rev-vdW-DF2's, and the prefactor goes with the electronic barrier at 300 °C. The lists of fastest steps rank only scissions, chosen transfers and desorption, and not additions or most other reverse steps, which may be faster.", "cycle": {"simulation": "rev-vdW-DF2's at 375 °C", "outcome": "unlimited growth, with solid C favoured", "its last cycle's balance for each Ni atom, to two figures, without traces but with side reactions, which an endless supply of gas can make huge": "Ni(iPr-dad)2(g) + 2 SiH4(g) → NiSi2(s) + 1.8 CH3C(CH2)NH2(g) + 2 CH2CNH(g) + 1.8 C2H4(g) + 1.3 C2H2(g) + 0.21 HCN(g) + 5.4 H2(g) + 0.15 CH3(g)", "route": "One closed route along that cycle's net flows, for one unit of NiSi2. Others run beside it, so its net reaction needn't be the balance.", "net": {"reaction": "Ni(iPr-dad)2(g) + 2 SiH4(g) → NiSi2(s) + 8/3 CH3C(CH2)NH2(g) + 4/3 CH2CNH(g) + 8/3 C2H4(g) + 10/3 H2(g)", "electronic energy, and free energy at 200, 300 and 400 °C with each gas at 1 bar, in eV": {"rev-vdW-DF2": [3.47, -2.42, -3.56, -4.69], "r²SCAN+rVV10": [3.74, -2.15, -3.29, -4.42], "optB88-vdW": [3.87, -2.03, -3.16, -4.29], "RPBE": [1.64, -4.26, -5.39, -6.53]}, "agreement": "The functionals agree on the sign at 300 °C, where they differ by up to 2.23 eV, or 58% of its mean size.", "by_other_methods": {"about": "Enthalpy at 298 K, partly from measurement. The gases and the solid's free atoms are in each method, in Gaussians, with rev-vdW-DF2's vibrations. The atoms condense by their elements' measured enthalpies of sublimation (CRC Handbook, 2000), and a compound forms from its elements in rev-vdW-DF2. It has no spin–orbit coupling, whose lowering of a heavy atom would put deposition further downhill. No rate or simulation uses it. Against the tabulated enthalpies of 12 reductions of gaseous halides and oxides by H₂, the mean absolute error was 0.46 eV (20% of the mean size) in ωB97M-V, 0.55 (23%) in ωB97M(2) and 0.35 (15%) in CCSD(T). So ωB97M-V missed our pass mark (0.5 eV and 15%). On the 26 reactions by which the slabs' methods were checked, the mean absolute error was 0.72 eV (21% of the mean size) in ωB97M-V, 0.85 (25%) in ωB97M(2) and 0.32 (9.4%) in CCSD(T). On the 3 that burn ligands, the mean absolute error was 1.68 eV (2.7% of the mean size) in ωB97M-V, 1.68 (2.7%) in ωB97M(2) and 0.32 (2.1%) in CCSD(T) (on the 1 that gave a value). No scored case had Rh or Ir. The double hybrid ωB97M(2) can break down on Ni and Co complexes: it gives 4.0 eV for Ni(CO)4 → Ni + 4 CO, over twice CCSD(T)'s 1.9. No scored case had Co.", "enthalpy_at_25_°C_eV": {"ωB97M-V": 2.49, "ωB97M(2)": 3.18}}}, "doses": [{"dose": "Ni(iPr-dad)2", "sum": "Ni(iPr-dad)2(g) + 2 Si* → NiSi2(s) + 8/3 CH3C(CH2)NH2(g) + 4/3 CH2C(CH2)N* + 2 C2H4(g)", "steps": [{"step": "Ni(iPr-dad)2(g) → Ni(iPr-dad)2*", "rev-vdW-DF2": [-1.28, 0.0, 3.6, 3.6, 3.6], "r²SCAN+rVV10": [-1.39, 0.0, 3.6, 3.6, 3.6], "optB88-vdW": [-1.49, 0.0, 3.6, 3.6, 3.6], "RPBE": [0.45, 0.45, -7.7, -6.6, -5.9]}, {"step": "Ni(iPr-dad)2* → Ni(iPr-dad)* + iPr-dad*", "note": "Its top isn't a converged saddle, but is held where a learned potential's was.", "rev-vdW-DF2": [-3.21, 0.69, 5.2, 6.5, 7.4], "r²SCAN+rVV10": [-3.64, 0.8, 4.0, 5.5, 6.6], "optB88-vdW": [-3.08, 0.62, 6.0, 7.1, 7.9], "RPBE": [-2.38, 0.96, 2.4, 4.2, 5.4], "log10_prefactor": 12.6}, {"step": "Ni(iPr-dad)* → Ni* + iPr-dad*", "rev-vdW-DF2": [-0.31, 0.65, 5.8, 7.0, 7.8], "r²SCAN+rVV10": [-0.31, 0.77, 4.5, 5.9, 6.9], "optB88-vdW": [-0.37, 0.61, 6.3, 7.4, 8.1], "RPBE": [-0.56, 0.46, 7.9, 8.7, 9.3], "bonds_at_the_saddle": "Ni–N 2.71 Å", "log10_prefactor": 12.7}, {"step": "iPr-dad* → CH3CH(CH3)NCHCNCH(CH3)CH3* + H*", "times": "2", "rev-vdW-DF2": [0.47, 1.18, 2.1, 4.0, 5.3], "r²SCAN+rVV10": [0.42, 1.18, 2.1, 4.0, 5.4], "optB88-vdW": [0.55, 1.3, 0.8, 2.9, 4.4], "RPBE": [0.62, 1.32, 0.6, 2.7, 4.3], "bonds_at_the_saddle": "C–H 1.48 Å", "log10_prefactor": 14.4}, {"step": "CH3CH(CH3)NCHCNCH(CH3)CH3* → CH3CH(CH3)NCHCNC(CH3)CH3* + H*", "times": "2", "rev-vdW-DF2": [0.33, 0.66, 7.3, 8.3, 9.0], "r²SCAN+rVV10": [0.28, 0.67, 7.3, 8.3, 9.0], "optB88-vdW": [0.33, 0.69, 7.0, 8.0, 8.8], "RPBE": [0.43, 0.74, 6.5, 7.6, 8.4], "bonds_at_the_saddle": "C–H 1.66 Å", "log10_prefactor": 14.1}, {"step": "CH3CH(CH3)NCHCNC(CH3)CH3* → CH3CH(CH3)NCHCNC(CH2)CH3* + H*", "times": "2", "rev-vdW-DF2": [-0.1, 0.8, 6.6, 7.9, 8.8], "r²SCAN+rVV10": [-0.3, 0.8, 6.6, 7.9, 8.8], "optB88-vdW": [-0.14, 0.8, 6.6, 7.8, 8.8], "RPBE": [-0.14, 0.78, 6.8, 8.0, 8.9], "bonds_at_the_saddle": "C–H 1.56 Å", "log10_prefactor": 14.9}, {"step": "CH3CH(CH3)NCHCNC(CH2)CH3* → CH3CH(CH3)NCHC* + CH3C(CH2)N*", "times": "2", "rev-vdW-DF2": [-0.04, 1.01, 2.7, 4.5, 5.8], "r²SCAN+rVV10": [0.01, 1.08, 1.9, 3.9, 5.2], "optB88-vdW": [-0.08, 0.98, 3.0, 4.7, 6.0], "RPBE": [-0.1, 1.05, 2.3, 4.1, 5.5], "bonds_at_the_saddle": "N–C 1.99 Å", "log10_prefactor": 13.4}, {"step": "CH3CH(CH3)NCHC* → CH3C(CH3)NCHC* + H*", "times": "2", "rev-vdW-DF2": [0.86, 1.31, 0.4, 2.5, 4.1], "r²SCAN+rVV10": [0.79, 1.34, 0.1, 2.3, 3.8], "optB88-vdW": [0.87, 1.34, 0.1, 2.3, 3.8], "RPBE": [0.88, 1.49, -1.5, 1.0, 2.7], "bonds_at_the_saddle": "C–H 1.78 Å", "log10_prefactor": 14.1}, {"step": "CH3C(CH3)NCHC* → CH3C(CH2)NCHC* + H*", "times": "2", "rev-vdW-DF2": [0.01, 0.57, 7.3, 8.1, 8.7], "r²SCAN+rVV10": [-0.08, 0.56, 7.5, 8.3, 8.8], "optB88-vdW": [-0.02, 0.58, 7.3, 8.1, 8.7], "RPBE": [0.2, 0.71, 5.9, 6.9, 7.7], "bonds_at_the_saddle": "C–H 1.61 Å", "log10_prefactor": 13.2}, {"step": "CH3C(CH2)NCHC* → CH2C(CH2)NCHC* + H*", "times": "2", "rev-vdW-DF2": [-0.27, 0.67, 6.4, 7.4, 8.1], "r²SCAN+rVV10": [-0.43, 0.65, 6.7, 7.6, 8.3], "optB88-vdW": [-0.26, 0.71, 6.0, 7.1, 7.9], "RPBE": [-0.14, 0.83, 4.7, 6.0, 7.0], "bonds_at_the_saddle": "C–H 1.65 Å", "log10_prefactor": 13.3}, {"step": "CH2C(CH2)NCHC* → CH2C(CH2)N* + CHC*", "times": "2", "rev-vdW-DF2": [0.5, 1.46, -0.8, 1.8, 3.7], "r²SCAN+rVV10": [0.45, 1.45, -0.7, 1.9, 3.8], "optB88-vdW": [0.41, 1.36, 0.3, 2.7, 4.5], "RPBE": [0.34, 1.43, -0.5, 2.1, 3.9], "bonds_at_the_saddle": "C–N 2.22 Å", "log10_prefactor": 14.7}, {"step": "CH2C(CH2)N* + H* → CH2C(CH2)NH*", "times": "2/3", "rev-vdW-DF2": [-0.43, 0.92, 3.6, 5.2, 6.4], "r²SCAN+rVV10": [-0.38, 1.05, 2.2, 4.0, 5.4], "optB88-vdW": [-0.35, 1.03, 2.4, 4.2, 5.5], "RPBE": [-0.44, 1.01, 2.6, 4.4, 5.7], "bonds_at_the_saddle": "N–H 1.66 Å", "log10_prefactor": 13.3}, {"step": "CH2C(CH2)NH* + H* → CH2C(CH2)NH2*", "times": "2/3", "rev-vdW-DF2": [0.28, 1.07, 2.4, 4.3, 5.7], "r²SCAN+rVV10": [0.37, 1.17, 1.3, 3.4, 4.9], "optB88-vdW": [0.33, 1.1, 2.1, 4.1, 5.5], "RPBE": [0.22, 1.0, 3.1, 4.9, 6.2], "bonds_at_the_saddle": "N–H 1.49 Å", "log10_prefactor": 13.7}, {"step": "CH2C(CH2)NH2* + H* → CH3C(CH2)NH2*", "times": "2/3", "rev-vdW-DF2": [0.27, 0.87, 5.1, 6.6, 7.7], "r²SCAN+rVV10": [0.41, 1.0, 3.7, 5.4, 6.7], "optB88-vdW": [0.29, 0.87, 5.1, 6.6, 7.7], "RPBE": [0.12, 0.76, 6.2, 7.5, 8.5], "bonds_at_the_saddle": "C–H 1.66 Å", "log10_prefactor": 14.2}, {"step": "CH3C(CH2)N* + H* → CH3C(CH2)NH*", "times": "2", "rev-vdW-DF2": [-0.18, 1.08, 2.1, 4.0, 5.4], "r²SCAN+rVV10": [-0.07, 1.23, 0.6, 2.8, 4.3], "optB88-vdW": [-0.14, 1.14, 1.6, 3.6, 5.0], "RPBE": [-0.31, 1.14, 1.5, 3.5, 4.9], "bonds_at_the_saddle": "N–H 1.50 Å", "log10_prefactor": 13.6}, {"step": "CH3C(CH2)NH* + H* → CH3C(CH2)NH2*", "times": "2", "rev-vdW-DF2": [0.32, 0.94, 3.6, 5.3, 6.5], "r²SCAN+rVV10": [0.39, 1.0, 3.0, 4.8, 6.0], "optB88-vdW": [0.38, 0.97, 3.3, 5.1, 6.3], "RPBE": [0.25, 0.87, 4.4, 5.9, 7.0], "bonds_at_the_saddle": "N–H 1.49 Å", "log10_prefactor": 13.6}, {"step": "CH3C(CH2)NH2* → CH3C(CH2)NH2(g)", "times": "8/3", "rev-vdW-DF2": [1.14, 1.14, 5.7, 7.7, 9.0], "r²SCAN+rVV10": [1.33, 1.33, 3.7, 6.0, 7.6], "optB88-vdW": [1.15, 1.15, 5.6, 7.6, 8.9], "RPBE": [0.35, 0.35, 13.0, 13.1, 13.1], "log10_prefactor": 17.7}, {"step": "CHC* + H* → C2H2*", "times": "2", "rev-vdW-DF2": [-0.86, 0.69, 6.3, 7.4, 8.3], "r²SCAN+rVV10": [-0.88, 0.79, 5.2, 6.6, 7.5], "optB88-vdW": [-0.81, 0.75, 5.6, 6.9, 7.8], "RPBE": [-0.79, 0.72, 5.9, 7.1, 8.0], "bonds_at_the_saddle": "C–H 1.50 Å", "log10_prefactor": 13.5}, {"step": "C2H2* + H* → CH2CH*", "times": "2", "rev-vdW-DF2": [-0.37, 1.01, 3.2, 5.0, 6.2], "r²SCAN+rVV10": [-0.29, 1.2, 1.1, 3.3, 4.8], "optB88-vdW": [-0.42, 1.03, 3.0, 4.8, 6.0], "RPBE": [-0.61, 1.0, 3.3, 5.0, 6.3], "bonds_at_the_saddle": "C–H 1.81 Å", "log10_prefactor": 13.8}, {"step": "CH2CH* + H* → C2H4*", "times": "2", "rev-vdW-DF2": [-0.43, 0.95, 2.3, 3.9, 5.1], "r²SCAN+rVV10": [-0.36, 1.05, 1.2, 3.0, 4.3], "optB88-vdW": [-0.38, 1.08, 0.9, 2.8, 4.1], "RPBE": [-0.35, 1.18, -0.2, 1.9, 3.3], "bonds_at_the_saddle": "C–H 1.72 Å", "log10_prefactor": 12.3}, {"step": "C2H4* → C2H4(g)", "times": "2", "rev-vdW-DF2": [1.13, 1.13, 5.5, 7.4, 8.8], "r²SCAN+rVV10": [1.31, 1.31, 3.6, 5.9, 7.5], "optB88-vdW": [1.15, 1.15, 5.3, 7.3, 8.7], "RPBE": [0.57, 0.57, 11.5, 12.4, 13.0], "log10_prefactor": 17.4}, {"step": "Ni* → Ni(s)", "reaction_energy_eV": {"rev-vdW-DF2": 0.28, "r²SCAN+rVV10": 0.28, "optB88-vdW": 0.23, "RPBE": 0.4}}, {"step": "1/2 Ni(s) + Si* → 1/2 NiSi2(s)", "times": "2", "reaction_energy_eV": {"rev-vdW-DF2": -0.59, "r²SCAN+rVV10": -0.73, "optB88-vdW": -0.47, "RPBE": -0.49}}]}, {"dose": "SiH4", "sum": "4/3 CH2C(CH2)N* + 2 SiH4(g) → 4/3 CH2CNH(g) + 2/3 C2H4(g) + 10/3 H2(g) + 2 Si*", "steps": [{"step": "CH2C(CH2)N* → CH2CN* + CH2*", "times": "4/3", "rev-vdW-DF2": [1.21, 1.84, -5.5, -2.2, 0.2], "r²SCAN+rVV10": [1.29, 1.87, -5.9, -2.5, -0.1], "optB88-vdW": [1.2, 1.89, -6.0, -2.6, -0.2], "RPBE": [1.1, 1.9, -6.2, -2.7, -0.3], "bonds_at_the_saddle": "C–C 2.23 Å", "log10_prefactor": 14.0}, {"step": "SiH4(g) → SiH4*", "times": "2", "rev-vdW-DF2": [-0.21, 0.0, 5.2, 5.1, 5.1], "r²SCAN+rVV10": [-0.2, 0.0, 5.2, 5.1, 5.1], "optB88-vdW": [-0.26, 0.0, 5.2, 5.1, 5.1], "RPBE": [0.09, 0.09, 3.0, 3.4, 3.7]}, {"step": "SiH4* → SiH3* + H*", "times": "2", "rev-vdW-DF2": [-0.73, 0.81, 3.7, 5.1, 6.1], "r²SCAN+rVV10": [-0.96, 0.76, 4.3, 5.5, 6.5], "optB88-vdW": [-0.71, 0.89, 2.9, 4.5, 5.5], "RPBE": [-0.6, 0.96, 2.2, 3.8, 5.0], "bonds_at_the_saddle": "Si–H 1.74 Å", "log10_prefactor": 12.3}, {"step": "SiH3* → SiH2* + H*", "times": "2", "rev-vdW-DF2": [0.04, 0.74, 4.7, 6.0, 6.9], "r²SCAN+rVV10": [-0.04, 0.82, 3.8, 5.2, 6.3], "optB88-vdW": [0.12, 0.84, 3.6, 5.1, 6.1], "RPBE": [0.11, 0.83, 3.7, 5.1, 6.2], "bonds_at_the_saddle": "Si–H 1.59 Å", "log10_prefactor": 12.5}, {"step": "SiH2* → SiH* + H*", "times": "2", "rev-vdW-DF2": [-0.1, 0.39, 9.5, 10.1, 10.5], "r²SCAN+rVV10": [-0.14, 0.42, 9.1, 9.8, 10.3], "optB88-vdW": [-0.12, 0.42, 9.2, 9.9, 10.3], "RPBE": [-0.13, 0.37, 9.7, 10.3, 10.7], "bonds_at_the_saddle": "Si–H 1.98 Å", "log10_prefactor": 13.5}, {"step": "2 CH2* → C2H4*", "times": "2/3", "rev-vdW-DF2": [-0.92, 0.74, 4.8, 6.2, 7.2], "r²SCAN+rVV10": [-0.96, 0.72, 5.0, 6.4, 7.4], "optB88-vdW": [-0.93, 0.76, 4.7, 6.1, 7.1], "RPBE": [-1.06, 0.73, 4.9, 6.3, 7.3], "bonds_at_the_saddle": "C–C 2.28 Å", "log10_prefactor": 12.8}, {"step": "C2H4* → C2H4(g)", "times": "2/3", "values": "as above"}, {"step": "SiH* → Si* + H*", "times": "2", "note": "Its lowest proposed path only rose, with no saddle, so the barrier is a lower bound for that path.", "rev-vdW-DF2": [-0.28, 0.14, 11.8, 12.0, 12.2], "r²SCAN+rVV10": [-0.3, 0.19, 11.3, 11.6, 11.8], "optB88-vdW": [-0.32, 0.14, 11.8, 12.0, 12.2], "RPBE": [-0.33, 0.14, 11.8, 12.0, 12.1], "log10_prefactor": 13.2}, {"step": "CH2CN* + H* → CH2CNH*", "times": "4/3", "rev-vdW-DF2": [-0.42, 1.15, 1.0, 3.0, 4.4], "r²SCAN+rVV10": [-0.38, 1.33, -0.9, 1.4, 3.1], "optB88-vdW": [-0.31, 1.21, 0.3, 2.4, 4.0], "RPBE": [-0.18, 1.32, -0.9, 1.5, 3.1], "bonds_at_the_saddle": "N–H 1.49 Å", "log10_prefactor": 13.1}, {"step": "CH2CNH* → CH2CNH(g)", "times": "4/3", "rev-vdW-DF2": [2.02, 2.02, -2.1, 1.5, 4.0], "r²SCAN+rVV10": [2.26, 2.26, -4.6, -0.6, 2.3], "optB88-vdW": [1.98, 1.98, -1.7, 1.8, 4.3], "RPBE": [1.14, 1.14, 7.4, 9.3, 10.7], "log10_prefactor": 19.3}, {"step": "2 H* → H2*", "times": "10/3", "rev-vdW-DF2": [0.52, 1.32, 0.0, 2.3, 3.9], "r²SCAN+rVV10": [0.79, 1.58, -2.8, 0.0, 1.9], "optB88-vdW": [0.54, 1.36, -0.5, 1.9, 3.5], "RPBE": [0.45, 1.36, -0.5, 1.9, 3.5], "bonds_at_the_saddle": "H–H 1.08 Å", "log10_prefactor": 13.9}, {"step": "H2* → H2(g)", "times": "10/3", "rev-vdW-DF2": [0.05, 0.05, 11.3, 11.2, 11.1], "r²SCAN+rVV10": [0.04, 0.04, 11.4, 11.3, 11.2], "optB88-vdW": [0.06, 0.06, 11.1, 11.1, 11.0], "RPBE": [-0.02, 0.0, 12.0, 11.8, 11.6], "log10_prefactor": 11.6}]}]}, "competing_reactions": {"fastest_steps_of_each_reactant_and_ligand": {"Ni(iPr-dad)2*": [{"step": "Ni(iPr-dad)2* → Ni(iPr-dad)2(g)", "rev-vdW-DF2": [1.28, 1.28, 5.9, 8.1, 9.6], "r²SCAN+rVV10": [1.39, 1.39, 4.7, 7.1, 8.8], "optB88-vdW": [1.49, 1.49, 3.6, 6.2, 8.0], "RPBE": [-0.45, 0.0, 13.0, 13.1, 13.1], "log10_prefactor": 19.3}, {"step": "Ni(iPr-dad)2* → Ni(iPr-dad)* + iPr-dad*", "values": "as above"}, {"step": "Ni(iPr-dad)2* → Ni(CH3CH(CH3)NCHCNCH(CH3)CH3)(iPr-dad)* + H*", "rev-vdW-DF2": [-2.12, 1.25, 1.0, 3.1, 4.5], "r²SCAN+rVV10": [-2.51, 1.27, 0.9, 2.9, 4.4], "optB88-vdW": [-2.08, 1.31, 0.4, 2.6, 4.1], "RPBE": [-1.0, 1.23, 1.2, 3.2, 4.7], "bonds_at_the_saddle": "C–H 1.60 Å", "log10_prefactor": 14.1}], "SiH4*": [{"step": "SiH4* → SiH4(g)", "rev-vdW-DF2": [0.21, 0.21, 12.0, 12.1, 12.2], "r²SCAN+rVV10": [0.2, 0.2, 12.0, 12.2, 12.3], "optB88-vdW": [0.26, 0.26, 11.4, 11.7, 11.9], "RPBE": [-0.09, 0.0, 13.0, 13.1, 13.1], "log10_prefactor": 14.0}, {"step": "SiH4* → SiH3* + H*", "values": "as above"}], "iPr-dad*": [{"step": "iPr-dad* → CH3CH(CH3)NCHCNCH(CH3)CH3* + H*", "values": "as above"}, {"step": "iPr-dad* → CH3CH(CH3)NCHCH* + CH3CH(CH3)N*", "rev-vdW-DF2": [0.41, 1.45, -2.2, 0.3, 2.2], "r²SCAN+rVV10": [0.54, 1.55, -3.3, -0.6, 1.4], "optB88-vdW": [0.35, 1.46, -2.3, 0.3, 2.1], "RPBE": [0.41, 1.61, -4.0, -1.1, 0.9], "bonds_at_the_saddle": "C–N 2.00 Å", "log10_prefactor": 13.1}, {"step": "iPr-dad* → iPr-dad(g)", "rev-vdW-DF2": [2.68, 2.68, -8.4, -3.6, -0.2], "r²SCAN+rVV10": [2.99, 2.99, -11.7, -6.3, -2.6], "optB88-vdW": [2.84, 2.84, -10.0, -5.0, -1.4], "RPBE": [0.89, 0.89, 10.7, 12.1, 13.1], "log10_prefactor": 20.0}]}, "the_precursor_alone": {"about": "One dose and purge of the precursor on the clean face at 400 °C, in rev-vdW-DF2's simulation.", "gases_given_off_less_taken_up_per_nm2": {"H2(g)": 2.1, "C2H4(g)": 1.6, "CH3C(CH2)NH2(g)": 1.5, "C2H2(g)": 1.0, "Ni(iPr-dad)2(g)": -1.0, "CH2CNH(g)": 0.98, "HCN(g)": 0.31}, "left_on_each_nm2": {"Si*": 1.5, "CH2C(CH2)N*": 1.1, "CH3*": 0.68, "CHCN*": 0.24}, "one_of_its_routes": "NiSi2(s) + Ni(iPr-dad)2(g) → 2 NiSi(s) + 2 CH3C(CH2)NH2(g) + 2 CH2C(CH2)N* + 2 C2H2(g) + 3 H2(g)", "steps": [{"step": "Ni(iPr-dad)2(g) → Ni(iPr-dad)2*", "values": "as above"}, {"step": "Ni(iPr-dad)2* → Ni(iPr-dad)* + iPr-dad*", "values": "as above"}, {"step": "Ni(iPr-dad)* → Ni* + iPr-dad*", "values": "as above"}, {"step": "iPr-dad* → CH3CH(CH3)NCHCNCH(CH3)CH3* + H*", "times": "2", "values": "as above"}, {"step": "CH3CH(CH3)NCHCNCH(CH3)CH3* → CH3CH(CH3)NCHCNC(CH3)CH3* + H*", "times": "2", "values": "as above"}, {"step": "CH3CH(CH3)NCHCNC(CH3)CH3* → CH3CH(CH3)NCHCNC(CH2)CH3* + H*", "times": "2", "values": "as above"}, {"step": "CH3CH(CH3)NCHCNC(CH2)CH3* → CH3CH(CH3)NCHC* + CH3C(CH2)N*", "times": "2", "values": "as above"}, {"step": "CH3CH(CH3)NCHC* → CH3C(CH3)NCHC* + H*", "times": "2", "values": "as above"}, {"step": "CH3C(CH3)NCHC* → CH3C(CH2)NCHC* + H*", "times": "2", "values": "as above"}, {"step": "CH3C(CH2)NCHC* → CH2C(CH2)NCHC* + H*", "times": "2", "values": "as above"}, {"step": "CH2C(CH2)NCHC* → CH2C(CH2)N* + CHC*", "times": "2", "values": "as above"}, {"step": "CH3C(CH2)N* + H* → CH3C(CH2)NH*", "times": "2", "values": "as above"}, {"step": "CH3C(CH2)NH* + H* → CH3C(CH2)NH2*", "times": "2", "values": "as above"}, {"step": "CH3C(CH2)NH2* → CH3C(CH2)NH2(g)", "times": "2", "values": "as above"}, {"step": "CHC* + H* → C2H2*", "times": "2", "values": "as above"}, {"step": "C2H2* → C2H2(g)", "times": "2", "rev-vdW-DF2": [1.91, 1.91, -2.3, 1.1, 3.5], "r²SCAN+rVV10": [2.12, 2.12, -4.6, -0.8, 1.9], "optB88-vdW": [1.86, 1.86, -1.7, 1.6, 3.9], "RPBE": [1.28, 1.28, 4.4, 6.7, 8.2], "log10_prefactor": 17.9}, {"step": "2 H* → H2*", "times": "3", "values": "as above"}, {"step": "H2* → H2(g)", "times": "3", "values": "as above"}, {"step": "Ni* → Ni(s)", "values": "as above"}, {"step": "NiSi2(s) → NiSi(s) + Si*", "times": "2", "reaction_energy_eV": {"rev-vdW-DF2": 0.1, "r²SCAN+rVV10": 0.3, "optB88-vdW": -0.01, "RPBE": 0.04}}, {"step": "1/2 Ni(s) + Si* → 1/2 NiSi2(s)", "times": "2", "values": "as above"}]}, "by_thermodynamics": {"about": "Each reactant's most favourable overall reaction by itself or with the film, whatever its rate, among the calculated solids and this network's gases, by rev-vdW-DF2's free energy at 300 °C.", "Ni(iPr-dad)2": {"reaction": "20 NiSi2(s) + Ni(iPr-dad)2(g) → Si3N4(s) + 21 NiSi(s) + 16 SiC(s) + 16 H2(g)", "electronic energy, and free energy at 200, 300 and 400 °C with each gas at 1 bar, in eV": {"rev-vdW-DF2": [-14.26, -24.87, -26.33, -27.83], "r²SCAN+rVV10": [-13.74, -24.35, -25.81, -27.31], "optB88-vdW": [-16.44, -27.04, -28.51, -30.01], "RPBE": [-8.1, -18.71, -20.17, -21.67]}, "agreement": "The functionals agree on the sign at 300 °C, where they differ by up to 8.34 eV, or 33% of its mean size."}, "SiH4": {"reaction": "SiH4(g) → Si(s) + 2 H2(g)", "electronic energy, and free energy at 200, 300 and 400 °C with each gas at 1 bar, in eV": {"rev-vdW-DF2": [-0.24, -0.74, -0.84, -0.94], "r²SCAN+rVV10": [-0.18, -0.69, -0.78, -0.88], "optB88-vdW": [-0.2, -0.7, -0.8, -0.9], "RPBE": [0.0, -0.51, -0.6, -0.7]}, "agreement": "The functionals agree on the sign at 300 °C, where they differ by up to 0.24 eV, or 32% of its mean size."}}, "decomposition_in_the_gas": {"method": "Single points in Gaussian bases in our DFT code, on PBE0-D3(BJ) structures, for the single steps that a search with the learned potential OrbMol-v2 found likeliest. Saddles have transition-state theory's rates, and bonds that break without one a ceiling, from rejoining at every collision. The rates are for 10 Pa of the vapour in 100 Pa of N2, and are forward ones alone, so less is lost where the products rejoin. Surfaces, chains and routes of several steps aren't counted, and can be far faster. Against 5 measured rates of silanes' and aluminium alkyls' eliminations at high pressure, the rates were off by a mean factor of 18.1 in ωB97M-V, 19.8 in PBE0-D3(BJ) and 86.0 in r²SCAN-D4. As free-energy barriers, in ωB97M-V, 8 differences between them of over 0.2 eV (0.68 on average) were 29% off, and 100% had the right sign. So ωB97M-V missed our pass mark (tenfold, with differences under 50% off and 85% right in sign). No transition metal's rate was checked, nor the slowing at low pressure. These rates aren't in the simulation.", "Ni(iPr-dad)2": {"fastest_at_400_°C": "Ni(iPr-dad)2 → Ni(iPr-dad) + iPr-dad", "doubts": ["Some of these results are doubtful; see the notes after them."], "log10 of a ceiling on the calculated channels' forward rate per second at 200, 300 and 400 °C": {"ωB97M-V": [-4.8, -0.2, 3.0], "PBE0-D3(BJ)": [-4.6, -0.4, 2.6], "r²SCAN-D4": [-3.1, 0.8, 3.5], "ωB97M(2)": [-3.0, 1.3, 4.3]}, "notes_on_the_results": {"doubts": ["The fastest channel, Ni(iPr-dad)2 → Ni(iPr-dad) + iPr-dad, needs a change of spin, so its real rate may be lower by many powers of ten."]}}, "SiH4": {"fastest_at_400_°C": "SiH4 → SiH2 + H2", "doubts": ["This molecule is one of the check's. At 837 °C and high pressure, ωB97M-V's rate for single molecules is 7.4 times too slow."], "log10 of the calculated channels' forward rate per second at 200, 300 and 400 °C": {"ωB97M-V": [-13.9, -9.4, -6.3], "PBE0-D3(BJ)": [-14.8, -10.2, -6.9], "r²SCAN-D4": [-15.2, -10.5, -7.2], "ωB97M(2)": [-14.9, -10.2, -7.0], "CCSD(T)": [-14.4, -9.8, -6.7]}}}}, "simulated_growth": {"about": "Simulated every 25 °C. Growth is the metal's atoms a nm² in the last cycle, and counts from 0.15. It's unlimited, as in chemical vapour deposition, if it's over 30 or if a dose of the precursor by itself still deposits over a quarter as much after 200 to 1,900 s of it, on the shared steps, which lack any traps or routes that this cycle's add. That deposit may then still be changing, by tenfold or more. What one reactant deposits otherwise is named at about that share, and etching is a net loss of the metal. Such rates assume an endless supply of gas. Self-limited growth needn't be saturated, since the cycle may clear the residues that stop a reactant by itself. A window is where growth is self-limited, the metal's share of the deposit is within 9 at.% of the film's, the precursor doesn't go on depositing with its residues, and no foreign solid is named. One is named only if it's favoured at the end of every dose (in unlimited growth, of the precursor's), among the elements and the incomplete set of compounds, nearly all binary, that were calculated. The face also has to hold over one atom a nm² of each of its foreign elements, even if only in whole ligands, so a solid may be favoured within a window too. Of several, the one that gains most for each of its atoms is named, though another may be more stable. All four functionals put every checked deposition from a halide, a carbonyl or RuO4 too far uphill, by about half of its enthalpy's mean size, so a lack of growth, or etching, may be false even where they agree.", "doubt": "Any metal from the precursor by itself grows at this compound face's rates, though it would soon cover the face, so such growth may be false. The precursor's carbon has no sink in the model's main runs, so any that stays shuts the face, and limits the growth by assumption. A lack of deposition by the precursor alone, or a window's upper end, is therefore no sign that it's stable. In the other limit, if its carbon can also become graphite with no barrier, which may be too easy, the precursor alone first goes on depositing at 400 °C in rev-vdW-DF2. Only bare C atoms and chains become graphite, so any other fragments can jam the face, and delay that by over 100 K.", "rev-vdW-DF2": {"outcomes": {"50 to 175 °C": "no growth of NiSi2", "200 °C": "no growth of NiSi2, with solid SiC favoured", "225 to 350 °C": "no growth of NiSi2, with solid C favoured", "375 to 600 °C": "unlimited growth, with solid C favoured", "625 to 650 °C": "unlimited growth"}, "°C": [100, 150, 200, 250, 300, 350, 400], "Ni in a cycle": [0, 0, 0.028, 0.12, 0.036, 0.14, 0.53], "Si in a cycle": [0, 0.011, 0.053, 0.2, 0.073, 0.29, 1.1], "Ni from the precursor alone, with no sink for its carbon": [0, 0, 0, 0, 0, 0.023, 0.32], "Ni from the precursor alone, if its residues can form solids, and its carbon graphite, with no barrier": [0, 0, 0, 0, 0, 0.024, 0.33], "still_changing_in_the_last_cycle": "275 to 325 °C", "earlier_cycles_that_did_grow_where_the_last_doesn't,_if_ten_or_more": {"275 °C": 96, "300 °C": 36, "325 °C": 17, "350 °C": 51}, "C left in broken ligands by its first dose": [1.6, 4.6, 11, 9.9, 8.2, 7.3, 4.5], "at_350_°C_where_the_cycles_give_no_growth": {"left_on_each_nm2": {"Si*": 15, "CH3*": 1.6, "CH2C(CH2)N*": 0.9, "CH2C(CH2)NH*": 0.058}, "most_limiting_step": "2 CH2* → C2H4*, in the dose and purge of SiH4. Its barrier on the bare face is 0.74 eV. Made ten times faster both ways, it raises the growth a few cycles later from 0.14 to 0.28, the most of 29 tried that pile up no residue. Over the last 20 of 200 more cycles the mean growth is 0.32 with that haste, and 0.14 without."}}, "r²SCAN+rVV10": {"outcomes": {"50 to 250 °C": "no growth of NiSi2", "275 to 350 °C": "no growth of NiSi2, with solid SiC favoured", "375 °C": "no growth of NiSi2, with solid C favoured", "400 °C": "self-limited growth, with solid C favoured", "425 to 650 °C": "unlimited growth, with solid C favoured"}, "°C": [100, 150, 200, 250, 300, 350, 400], "Ni in a cycle": [0, 0, 0.0093, 0.021, 0, 0.02, 0.18], "Si in a cycle": [0, 0, 0.019, 0.043, 0, 0.039, 0.36], "Ni from the precursor alone, with no sink for its carbon": [0, 0, 0, 0, 0, 0, 0.011], "Ni from the precursor alone, if its residues can form solids, and its carbon graphite, with no barrier": [0, 0, 0, 0, 0, 0, 0], "still_changing_in_the_last_cycle": "150 and 200 to 300 °C", "earlier_cycles_that_did_grow_where_the_last_doesn't,_if_ten_or_more": {"250 °C": 11, "275 °C": 13, "300 °C": 15, "325 °C": 11}, "C left in broken ligands by its first dose": [4.3, 7.6, 12, 10, 8.6, 7.5, 6.5], "at_375_°C_where_the_cycles_give_no_growth": {"left_on_each_nm2": {"Si*": 16, "CH3*": 1.6, "CH2C(CH2)N*": 0.96, "CHCN*": 0.079}, "most_limiting_step": "CH3* → CH3(g), in the dose and purge of SiH4. Its barrier on the bare face is 2.71 eV. Made ten times faster both ways, it raises the growth a few cycles later from 0.061 to 0.17, the most of 30 tried that pile up no residue. Over the last 20 of 200 more cycles the mean growth is 0.17 with that haste, and 0.061 without."}}, "optB88-vdW": {"outcomes": {"50 to 150 °C": "no growth of NiSi2", "175 to 225 °C": "no growth of NiSi2, with solid Si3N4 favoured", "250 to 325 °C": "no growth of NiSi2, with solid C favoured", "350 °C": "self-limited growth, with solid C favoured", "375 to 525 °C": "unlimited growth, with solid C favoured", "550 to 650 °C": "unlimited growth, off the film's composition, with solid C favoured"}, "°C": [100, 150, 200, 250, 300, 350, 400], "Ni in a cycle": [0, 0, 0.006, 0.027, 0.044, 0.23, 1.0], "Si in a cycle": [0, 0, 0.011, 0.05, 0.089, 0.44, 1.4], "Ni from the precursor alone, with no sink for its carbon": [0, 0, 0, 0, 0, 0.023, 0.54], "Ni from the precursor alone, if its residues can form solids, and its carbon graphite, with no barrier": [0, 0, 0, 0, 0, 0.025, 0.58], "still_changing_in_the_last_cycle": "300 °C", "C left in broken ligands by its first dose": [0.22, 3.7, 10, 10, 10, 11, 7.7], "at_325_°C_where_the_cycles_give_no_growth": {"left_on_each_nm2": {"Si*": 5.4, "CH2C(CH2)N*": 2.3, "CH3*": 1.7, "CH2C(CH2)NH*": 0.083}, "most_limiting_step": "None was confirmed. Making SiH4* → SiH3* + H* ten times faster both ways raises the growth a few cycles later from 0.082 to 0.41, the most of 29 tried that pile up no residue, but that gain fades. Over the last 20 of 200 more cycles the mean growth is 0.065 with that haste, and 0.059 without. No other step was followed so long."}}, "RPBE": {"outcomes": {"50 to 650 °C": "no growth of NiSi2"}, "°C": [100, 150, 200, 250, 300, 350, 400], "Ni in a cycle": [0, 0, 0, 0, 0, 0, 0], "Si in a cycle": [0, 0, 0, 0, 0, 0, 0], "Ni from the precursor alone, with no sink for its carbon": [0, 0, 0, 0, 0, 0, 0], "Ni from the precursor alone, if its residues can form solids, and its carbon graphite, with no barrier": [0, 0, 0, 0, 0, 0, 0], "still_changing_in_the_last_cycle": "525 and 650 °C", "C left in broken ligands by its first dose": [0, 0, 0, 0, 0, 0, 0], "at_400_°C_where_the_cycles_give_no_growth": {"left_on_each_nm2": {"Si*": 1.5}, "most_limiting_step": "SiH4* → SiH3* + H*, in the dose and purge of SiH4. Its barrier on the bare face is 0.96 eV. Made ten times faster both ways, it raises the growth a few cycles later from 5e-07 to 5.4e-06, the most of 4 tried that pile up no residue. Over the last 20 of 200 more cycles the mean growth is 8.9e-06 with that haste, and 6.4e-07 without."}}, "rev-vdW-DF2, if every adsorbate crowds every other": {"50 to 150 °C": "no growth of NiSi2", "175 °C": "no growth of NiSi2, with solid C favoured", "200 °C": "no growth of NiSi2, with solid Si3N4 favoured", "225 to 325 °C": "no growth of NiSi2, with solid C favoured", "350 °C": "self-limited growth, with solid C favoured", "375 to 425 °C": "no growth of NiSi2", "450 to 650 °C": "no growth of NiSi2; the precursor by itself deposits more if its residues can form Ni3C (which is unstable to its elements at 300 °C, and so stands for an impure film)"}}, "one_simulated_cycle": {"about": "Cycle 100 of rev-vdW-DF2's simulation at 375 °C, on each nm². Only the largest amounts are given.", "doses": [{"dose": "Ni(iPr-dad)2", "gases_given_off_less_taken_up": {"H2(g)": 0.92, "CH3C(CH2)NH2(g)": 0.42, "C2H2(g)": 0.41, "C2H4(g)": 0.41, "Ni(iPr-dad)2(g)": -0.32, "CH2CNH(g)": 0.27, "HCN(g)": 0.021}, "left_after_its_purge": {"Si*": 13, "CH3*": 1.4, "CH2C(CH2)N*": 0.97, "CHCN*": 0.056, "CH2C(CH2)NH*": 0.052}, "change_in_solids": {"NiSi2(s)": 0.32}}, {"dose": "SiH4", "gases_given_off_less_taken_up": {"H2(g)": 0.82, "SiH4(g)": -0.64, "CH2CNH(g)": 0.38, "C2H4(g)": 0.18, "CH3C(CH2)NH2(g)": 0.15, "HCN(g)": 0.045, "CH3(g)": 0.029}, "left_after_its_purge": {"Si*": 13, "CH3*": 1.4, "CH2C(CH2)N*": 0.45}, "change_in_solids": {}}]}, "simulated_window_up_to_400_°C": {"rev-vdW-DF2": "none", "r²SCAN+rVV10": "none", "optB88-vdW": "none", "RPBE": "none", "agreement": "No functional has one.", "rev-vdW-DF2, if every adsorbate crowds every other": "none", "self-limited growth, without the window's other conditions": {"rev-vdW-DF2": "none", "r²SCAN+rVV10": "400 °C", "optB88-vdW": "350 °C", "RPBE": "none"}}}